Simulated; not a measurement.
{"series": "N atoms through openings in monolayer 1H-MoS₂", "what_changes": "the opening", "about": "These values are gathered from the members' own records, and the series may have further members that aren't given here. A pair of members is compared in the methods that have both. The methods disagree on it if two put it in opposite orders, each by more than any stated margin, and it's otherwise too close to tell if one is within that margin. Signs are counted likewise. A percentage is null where the mean size is within the margin. Agreement between methods doesn't show that they're right.", "quantities": [{"quantity": "the barrier for one neutral atom to pass through, from where it lands on the upper face (0 where it falls into the opening; a low one can hide a deep trap, as it leaves out the energy to get away), in eV", "methods_and_checks": ["Plane-wave PAW DFT in VASP 6.6.1, on a neutral, free-standing sheet. r²SCAN+rVV10 (in TaS₂ and NbS₂, rev-vdW-DF2) relaxed the minima and paths, which the learned potential PET-MAD-S 1.6 proposed, and the other functionals are single points at its structures. Energies are static, with no zero-point terms. This kind missed its only measured barrier: r²SCAN+rVV10 gives 4.2 eV for H through flat graphene, four times the 1.0 eV that one lab infers for it (Sun et al., arXiv:1912.09220), perhaps of another process. H's binding to graphene is within 3% of a value inferred from its lifetime on graphite, and Si's bond in graphene's vacancy within 4% of its imaged length. Six of seven observed sites or moments are right. The exception is H on h-BN, which is seen on B in a thin film, and here rests unbonded. Nothing is checked for the chalcogenides, or for a barrier at a defect. The search can miss a lower path or minimum. Two random cases that were searched again, harder and from another seed, gave the same within 1 meV, which is too few to say how often. The cell's size is still untested for atoms. The other functionals are at the main one's lattice constant, so part of their spread is strain. In graphene and h-BN, RPBE gains about 0.8 eV for each Å by which the sheet's bonds lengthen in all, which can be most of a low barrier, and rev-vdW-DF2 a third of that. "], "members": [{"member": "O in place of one S of the upper face", "note": "In r²SCAN+rVV10 the top lies 0.4 eV over the free atom, so a landed atom leaves the sheet more easily than it passes, unless leaving has as high a barrier, which wasn't calculated.", "r²SCAN+rVV10": 1.58, "HSE06+D3(BJ)": 1.45, "rev-vdW-DF2": 1.41, "RPBE+D3(0)": 1.87}, {"member": "no defect", "note": "A trap lies on the path, out of which the atom has to climb about 2.9 eV in r²SCAN+rVV10, more than the barrier from above. In r²SCAN+rVV10 the top lies 0.2 eV over the free atom, so a landed atom leaves the sheet more easily than it passes, unless leaving has as high a barrier, which wasn't calculated.", "r²SCAN+rVV10": 1.35, "HSE06+D3(BJ)": 1.22, "rev-vdW-DF2": 1.17, "RPBE+D3(0)": 1.62}, {"member": "one S vacancy in the upper face", "note": "There is no barrier to give, as no path gave a reliable top. The roughly relaxed images of a path with no reliable top rise to about 5.4 eV over the upper landing, in r²SCAN+rVV10 on the quicker settings, though they may have skipped a higher point, or lie over a lower way."}, {"member": "two S vacancies, one in each face and as close as they can be", "note": "In r²SCAN+rVV10 the top lies 6.4 eV under the free atom, so the barrier and any rate are only those of moving between two bound sites, and not of getting free. From above the atom first stopped at a height of 0.9 Å, but a way with no hump of over 0.1 eV leads on from there to a minimum that is 0.32 eV lower, in r²SCAN+rVV10 on the quicker settings. So that minimum is taken as the landing. In r²SCAN+rVV10 the opening holds the atom 5.5 eV more tightly than the perfect sheet's face does, so getting away costs more than passing.", "r²SCAN+rVV10": 0.3, "HSE06+D3(BJ)": 0.3, "rev-vdW-DF2": 0.3, "RPBE+D3(0)": 0.31}], "agreement": {"margin": 0.1, "all methods": {"on_each_member's_sign": {"agree": 3, "disagree": 0}, "on_each_pair's_order": {"agree": 3, "disagree": 0}}, "HSE06+D3(BJ) against r²SCAN+rVV10": {"on_each_member's_sign": {"agree": 3, "disagree": 0}, "on_each_pair's_order": {"agree": 3, "disagree": 0}, "mean_difference": -0.0867, "mean_absolute_difference_as_percent_of_the_mean_size": 8.0, "mean_absolute_difference_in_changes_between_members_as_percent_of_their_mean_size": 10.2}, "rev-vdW-DF2 against r²SCAN+rVV10": {"on_each_member's_sign": {"agree": 3, "disagree": 0}, "on_each_pair's_order": {"agree": 3, "disagree": 0}, "mean_difference": -0.117, "mean_absolute_difference_as_percent_of_the_mean_size": 10.8, "mean_absolute_difference_in_changes_between_members_as_percent_of_their_mean_size": 14.1}, "RPBE+D3(0) against r²SCAN+rVV10": {"on_each_member's_sign": {"agree": 3, "disagree": 0}, "on_each_pair's_order": {"agree": 3, "disagree": 0}, "mean_difference": 0.19, "mean_absolute_difference_as_percent_of_the_mean_size": 17.6, "mean_absolute_difference_in_changes_between_members_as_percent_of_their_mean_size": 21.9}}}, {"quantity": "the atom's binding energy in the deepest minimum that was found at the opening with the sheet's atoms in their places, from the free atom (positive where it binds), in eV", "methods_and_checks": ["Plane-wave PAW DFT in VASP 6.6.1, on a neutral, free-standing sheet. r²SCAN+rVV10 (in TaS₂ and NbS₂, rev-vdW-DF2) relaxed the minima and paths, which the learned potential PET-MAD-S 1.6 proposed, and the other functionals are single points at its structures. Energies are static, with no zero-point terms. This kind missed its only measured barrier: r²SCAN+rVV10 gives 4.2 eV for H through flat graphene, four times the 1.0 eV that one lab infers for it (Sun et al., arXiv:1912.09220), perhaps of another process. H's binding to graphene is within 3% of a value inferred from its lifetime on graphite, and Si's bond in graphene's vacancy within 4% of its imaged length. Six of seven observed sites or moments are right. The exception is H on h-BN, which is seen on B in a thin film, and here rests unbonded. Nothing is checked for the chalcogenides, or for a barrier at a defect. The search can miss a lower path or minimum. Two random cases that were searched again, harder and from another seed, gave the same within 1 meV, which is too few to say how often. The cell's size is still untested for atoms. The other functionals are at the main one's lattice constant, so part of their spread is strain. In graphene and h-BN, RPBE gains about 0.8 eV for each Å by which the sheet's bonds lengthen in all, which can be most of a low barrier, and rev-vdW-DF2 a third of that. "], "members": [{"member": "O in place of one S of the upper face", "r²SCAN+rVV10": 1.26, "HSE06+D3(BJ)": 1.19, "rev-vdW-DF2": 1.73, "RPBE+D3(0)": 1.39}, {"member": "no defect", "note": "In r²SCAN+rVV10 a minimum with an atom of the sheet out of its place lies 1.5 eV deeper.", "r²SCAN+rVV10": 1.11, "HSE06+D3(BJ)": 1.04, "rev-vdW-DF2": 1.44, "RPBE+D3(0)": 1.43}, {"member": "one S vacancy in the upper face", "r²SCAN+rVV10": 5.86, "HSE06+D3(BJ)": 5.82, "rev-vdW-DF2": 6.19, "RPBE+D3(0)": 5.79}, {"member": "two S vacancies, one in each face and as close as they can be", "r²SCAN+rVV10": 6.66, "HSE06+D3(BJ)": 6.94, "rev-vdW-DF2": 6.84, "RPBE+D3(0)": 6.43}], "agreement": {"margin": 0.1, "all methods": {"on_each_member's_sign": {"agree": 4, "disagree": 0}, "on_each_pair's_order": {"agree": 5, "disagree": 0, "too_close_to_tell": 1}}, "HSE06+D3(BJ) against r²SCAN+rVV10": {"on_each_member's_sign": {"agree": 4, "disagree": 0}, "on_each_pair's_order": {"agree": 6, "disagree": 0}, "mean_difference": 0.025, "mean_absolute_difference_as_percent_of_the_mean_size": 3.1, "mean_absolute_difference_in_changes_between_members_as_percent_of_their_mean_size": 5.1}, "rev-vdW-DF2 against r²SCAN+rVV10": {"on_each_member's_sign": {"agree": 4, "disagree": 0}, "on_each_pair's_order": {"agree": 6, "disagree": 0}, "mean_difference": 0.327, "mean_absolute_difference_as_percent_of_the_mean_size": 8.8, "mean_absolute_difference_in_changes_between_members_as_percent_of_their_mean_size": 4.1}, "RPBE+D3(0) against r²SCAN+rVV10": {"on_each_member's_sign": {"agree": 4, "disagree": 0}, "on_each_pair's_order": {"agree": 5, "disagree": 0, "too_close_to_tell": 1}, "mean_difference": 0.0375, "mean_absolute_difference_as_percent_of_the_mean_size": 5.0, "mean_absolute_difference_in_changes_between_members_as_percent_of_their_mean_size": 8.7}}}]}